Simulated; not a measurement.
{"material": "amorphous Si₃N₄ on monolayer WS₂", "family": "amorphous insulators on monolayer channels", "design": {"channel": "WS2", "host": "Si", "guest": "Si", "share": 0.3, "nitrogen": 1}, "what": "one periodic stack of amorphous Si₃N₄ and monolayer WS₂, with two interfaces", "formula": "W12H8N88S24Si64", "method": "A stack is periodic, with one perfect trigonal prismatic sheet of 12 formula units between the two faces of a film of the insulator. The film was melted and quenched alone by the learned potential PET-MAD, with every mass set to 25 u, and four hydrogens on each face, which extra anions balance (two H₂O in an oxide). Restraints kept it within 21 Å, the anions apart, and each hydrogen on an anion near its face. That potential, with D3's dispersion, laid the sheet on the film and set the stack's height. Then r²SCAN+rVV10 relaxed its atoms for up to about eight steps at Γ, and r²SCAN at one other k-point lined up the sheet and the film's middle by the potentials at their atoms. The insulator's edges are medians over 4 cells of the glass alone, which PET-MAD quenched and r²SCAN relaxed. They are from PBE0 with 1/ε∞ of exact exchange, in one snapshot of PET-MAD's zero-point and 300 K vibrations. The sheet is cut from the 2H crystal, as r²SCAN+rVV10 relaxes that. Its edges are the free sheet's in HSE06, each moved as spin–orbit coupling moves r²SCAN's. The code is our DFT code, but for the crystal, the spin–orbit shifts and the glass's ε∞, which are VASP's.", "check_against_measurements": {"summary": "This method failed its check, against 20 barriers for holes by photoemission on MoS₂ and WS₂ of one or more layers. A change of insulator was 1.31 eV off (root mean square), where 0.5 was allowed and predicting no change gives 1.28. The values were 1.0 eV off, and the worst, one each of TiO₂ and ZnO, 2.5 eV. Three changes of channel on silica were 0.95 eV off, against 0.57. Six conduction edges by internal photoemission were from 0.4 eV too low to 1.4 eV too high. These figures are from before hydrogen was tethered to the anions in the melt. The channel's gap, which the barrier for electrons subtracts, is unchecked, as are the density, the permittivity and the bonds.", "properties": {}}, "caveats": ["The barriers rest on the dipoles of the film's faces, which the potential and the assumed amount of hydrogen set, and the standard errors leave that out. The potential feels no long-range field, and nothing keeps a film unpolarised. So a stack's barriers are for the film's middle, between faces whose own can differ by 2 eV. An insulator that is grown on a sheet may meet it quite differently, and its screening of the sheet's gap isn't included.", "A stack has a gap if r²SCAN gives it over 0.3 eV at its one k-point. The others are averaged in, and the mean is unsound if they are the majority.", "By our own rule, a cell is partly crystallised if its cations' strongest Bragg peak is over half a perfect crystal's. Glassy ones have 0.15 to 0.4 of it, and some lie between.", "The hybrid's gaps of these glasses can miss those of real films by about 2 eV either way. Silica's is 9.9 eV against a measured 8.9 (Afanas'ev and Stesmans, 2000).", "The quick quench leaves defects in some films, such as molecules of water, or silicon with under four anions."], "this_stack": {"electron_barrier_ev": 0.986, "hole_barrier_ev": 1.579, "r2scan_gap_at_one_k_point_ev": 1.64}, "mean_of_all_stacks": {"electron_barrier_ev": 1.307, "hole_barrier_ev": 1.258, "percent_with_a_gap": 62.5}, "partly_crystallised": false, "strongest_bragg_peak_of_the_cations": 0.174, "closest_pair_across_without_hydrogen": {"atoms": "S–N", "angstrom": 2.92}, "hydrogens_on_no_anion": 0, "oxygens_with_two_or_more_hydrogens": 0, "silicons_with_under_four_anions": 7, "quench_ps": 13.8, "structure_from_learned_potential": {"lattice_angstrom": [[10.97, 0.0, 0.0], [-5.485, 9.5, 0.0], [0.0, 0.0, 26.831]], "sites_fractional": [["W", 0.1356, 0.6387, 0.0557], ["S", 0.8042, 0.3076, 0.9956], ["S", 0.8043, 0.307, 0.1114], ["W", 0.3022, 0.9734, 0.0548], ["S", 0.9715, 0.6404, 0.9967], ["S", 0.969, 0.6406, 0.1132], ["W", 0.1367, 0.14, 0.0544], ["S", 0.8028, 0.8054, 0.9961], ["S", 0.8029, 0.8071, 0.1127], ["W", 0.3029, 0.473, 0.0549], ["S", 0.9702, 0.1401, 0.9959], ["S", 0.9691, 0.1399, 0.1123], ["W", 0.4705, 0.8064, 0.0552], ["S", 0.1377, 0.4745, 0.9963], ["S", 0.1358, 0.4723, 0.1134], ["W", 0.4689, 0.3064, 0.0546], ["S", 0.1364, 0.973, 0.9961], ["S", 0.1358, 0.9737, 0.113], ["W", 0.6363, 0.6394, 0.0547], ["S", 0.3031, 0.3073, 0.9962], ["S", 0.3028, 0.306, 0.1132], ["W", 0.8028, 0.9729, 0.0541], ["S", 0.4694, 0.6396, 0.9966], ["S", 0.4703, 0.6397, 0.1132], ["W", 0.6364, 0.14, 0.0538], ["S", 0.3019, 0.804, 0.9984], ["S", 0.3037, 0.8079, 0.1135], ["W", 0.8036, 0.4736, 0.0543], ["S", 0.4686, 0.1398, 0.9963], ["S", 0.4691, 0.14, 0.1118], ["W", 0.9697, 0.8067, 0.0546], ["S", 0.6355, 0.4724, 0.9965], ["S", 0.6368, 0.4726, 0.1128], ["W", 0.9708, 0.3073, 0.054], ["S", 0.6354, 0.9721, 0.996], ["S", 0.6375, 0.9745, 0.1123], ["N", 0.8398, 0.9425, 0.4286], ["Si", 0.9471, 0.04, 0.7461], ["Si", 0.5447, 0.27, 0.6755], ["N", 0.5434, 0.5994, 0.4351], ["N", 0.1534, 0.8276, 0.559], ["Si", 0.7633, 0.9149, 0.3698], ["N", 0.8445, 0.3482, 0.377], ["N", 0.1809, 0.616, 0.5456], ["Si", 0.694, 0.0436, 0.2912], ["Si", 0.7575, 0.3596, 0.7604], ["N", 0.6835, 0.3543, 0.6331], ["Si", 0.6792, 0.1563, 0.8418], ["N", 0.8132, 0.7412, 0.8141], ["N", 0.3665, 0.7675, 0.8106], ["N", 0.1876, 0.4767, 0.2666], ["N", 0.9249, 0.1738, 0.7221], ["N", 0.3703, 0.7335, 0.2988], ["Si", 0.0891, 0.765, 0.6442], ["Si", 0.4894, 0.0651, 0.7522], ["N", 0.5509, 0.4253, 0.3572], ["N", 0.621, 0.2389, 0.8827], ["N", 0.1593, 0.0304, 0.4095], ["N", 0.3375, 0.0445, 0.7261], ["Si", 0.6983, 0.2947, 0.248], ["Si", 0.1509, 0.958, 0.5238], ["Si", 0.6193, 0.0058, 0.5597], ["Si", 0.4631, 0.1138, 0.4879], ["N", 0.0836, 0.8681, 0.3303], ["Si", 0.5194, 0.7291, 0.4244], ["Si", 0.4624, 0.7636, 0.7582], ["N", 0.3841, 0.3155, 0.7795], ["Si", 0.1251, 0.2279, 0.567], ["N", 0.3899, 0.9412, 0.4733], ["N", 0.83, 0.1821, 0.4566], ["N", 0.1301, 0.7019, 0.4542], ["N", 0.0667, 0.3016, 0.3447], ["N", 0.1171, 0.3497, 0.7911], ["Si", 0.4494, 0.4687, 0.3972], ["Si", 0.2099, 0.4708, 0.7423], ["Si", 0.2979, 0.3535, 0.6507], ["Si", 0.871, 0.182, 0.5846], ["Si", 0.4435, 0.1101, 0.8746], ["Si", 0.007, 0.9842, 0.4417], ["N", 0.3512, 0.7002, 0.4528], ["N", 0.5003, 0.0652, 0.8152], ["Si", 0.2832, 0.7834, 0.5755], ["N", 0.115, 0.066, 0.7339], ["N", 0.8812, 0.4646, 0.7156], ["N", 0.8154, 0.8134, 0.339], ["N", 0.8686, 0.5842, 0.3174], ["Si", 0.92, 0.6169, 0.2565], ["N", 0.1642, 0.5954, 0.7499], ["Si", 0.4796, 0.2625, 0.3851], ["Si", 0.9173, 0.7399, 0.3508], ["N", 0.3182, 0.4109, 0.8723], ["N", 0.0133, 0.2742, 0.5399], ["N", 0.9112, 0.7736, 0.2469], ["N", 0.7952, 0.0698, 0.3456], ["N", 0.4584, 0.8458, 0.5574], ["Si", 0.2853, 0.8169, 0.4309], ["N", 0.3705, 0.1366, 0.3432], ["N", 0.1059, 0.5662, 0.3523], ["Si", 0.1753, 0.647, 0.8151], ["N", 0.2683, 0.812, 0.6396], ["Si", 0.227, 0.379, 0.3084], ["N", 0.411, 0.3272, 0.6881], ["Si", 0.1966, 0.4335, 0.8487], ["N", 0.4635, 0.1133, 0.641], ["N", 0.6783, 0.8783, 0.2687], ["N", 0.316, 0.8833, 0.3742], ["Si", 0.8586, 0.6161, 0.8298], ["Si", 0.1795, 0.5912, 0.4808], ["Si", 0.6468, 0.405, 0.8621], ["N", 0.5705, 0.1369, 0.5387], ["N", 0.601, 0.8782, 0.4636], ["N", 0.0214, 0.6603, 0.8046], ["N", 0.9303, 0.331, 0.6312], ["Si", 0.7674, 0.7779, 0.2757], ["N", 0.0108, 0.8656, 0.483], ["N", 0.774, 0.0199, 0.5384], ["Si", 0.9705, 0.6922, 0.465], ["N", 0.823, 0.4626, 0.2258], ["Si", 0.1517, 0.4511, 0.383], ["N", 0.9752, 0.6035, 0.6185], ["N", 0.6268, 0.1738, 0.2006], ["Si", 0.454, 0.8396, 0.4935], ["Si", 0.6072, 0.1925, 0.6009], ["N", 0.0454, 0.9007, 0.6447], ["Si", 0.4771, 0.4714, 0.7414], ["Si", 0.7406, 0.9239, 0.825], ["N", 0.6059, 0.2372, 0.7309], ["N", 0.7701, 0.8023, 0.8557], ["Si", 0.3788, 0.9556, 0.6758], ["N", 0.3869, 0.9431, 0.8938], ["N", 0.0587, 0.7576, 0.7081], ["N", 0.3909, 0.5729, 0.7451], ["N", 0.106, 0.7019, 0.2569], ["Si", 0.3633, 0.1769, 0.2799], ["N", 0.2827, 0.3291, 0.5916], ["N", 0.6999, 0.1059, 0.6107], ["N", 0.5381, 0.0244, 0.303], ["N", 0.1121, 0.4327, 0.4486], ["Si", 0.0023, 0.2629, 0.6696], ["N", 0.3283, 0.1645, 0.8694], ["Si", 0.2291, 0.9822, 0.3622], ["Si", 0.1114, 0.8709, 0.2666], ["N", 0.8053, 0.2561, 0.7994], ["N", 0.9087, 0.6491, 0.4048], ["N", 0.6332, 0.8171, 0.7766], ["Si", 0.7275, 0.7343, 0.7572], ["Si", 0.0118, 0.0007, 0.6106], ["Si", 0.012, 0.2679, 0.4752], ["Si", 0.0231, 0.6316, 0.5549], ["Si", 0.1886, 0.6252, 0.2912], ["Si", 0.3998, 0.3354, 0.8464], ["N", 0.1511, 0.5483, 0.8646], ["N", 0.4728, 0.9145, 0.7208], ["Si", 0.2948, 0.1734, 0.7383], ["Si", 0.5288, 0.7333, 0.2975], ["N", 0.3372, 0.3274, 0.2831], ["N", 0.5502, 0.3056, 0.2671], ["N", 0.7919, 0.5507, 0.8881], ["N", 0.6434, 0.5782, 0.7301], ["Si", 0.9406, 0.2289, 0.784], ["Si", 0.7673, 0.0034, 0.4739], ["Si", 0.0258, 0.8919, 0.709], ["Si", 0.4397, 0.8844, 0.3351], ["N", 0.5643, 0.8115, 0.3645], ["Si", 0.5238, 0.4365, 0.2944], ["N", 0.7356, 0.4544, 0.8049], ["N", 0.2454, 0.0278, 0.2514], ["N", 0.5897, 0.6179, 0.2801], ["Si", 0.9327, 0.5305, 0.3656], ["N", 0.9877, 0.1387, 0.6232], ["N", 0.0927, 0.0561, 0.5574], ["Si", 0.8919, 0.2465, 0.3339], ["N", 0.5747, 0.2119, 0.4323], ["Si", 0.0218, 0.615, 0.7423], ["Si", 0.7427, 0.2459, 0.4235], ["Si", 0.466, 0.9046, 0.8474], ["N", 0.6514, 0.9888, 0.8573], ["N", 0.0855, 0.1627, 0.4638], ["N", 0.3041, 0.1106, 0.4991], ["Si", 0.8655, 0.4397, 0.649], ["N", 0.8009, 0.2282, 0.2785], ["Si", 0.2454, 0.1739, 0.4502], ["N", 0.9013, 0.063, 0.8055], ["N", 0.3147, 0.4791, 0.3639], ["N", 0.1804, 0.3745, 0.6862], ["N", 0.3859, 0.3068, 0.4264], ["N", 0.9026, 0.5735, 0.5114], ["N", 0.8658, 0.8713, 0.7237], ["H", 0.8513, 0.4573, 0.1902], ["H", 0.6788, 0.1249, 0.189], ["H", 0.2359, 0.4936, 0.233], ["H", 0.524, 0.1015, 0.2056], ["H", 0.8521, 0.8474, 0.8801], ["H", 0.2351, 0.1181, 0.8874], ["H", 0.3523, 0.8957, 0.9273], ["H", 0.7924, 0.6046, 0.9185]]}, "structure_after_r2scan": {"lattice_angstrom": [[10.97, 0.0, 0.0], [-5.485, 9.5, 0.0], [0.0, 0.0, 26.831]], "sites_fractional": [["W", 0.1225, 0.6169, 0.0541], ["S", 0.7908, 0.2859, 0.9944], ["S", 0.7918, 0.2859, 0.1107], ["W", 0.2885, 0.9513, 0.0534], ["S", 0.958, 0.619, 0.9954], ["S", 0.9563, 0.6188, 0.1121], ["W", 0.1232, 0.1182, 0.0536], ["S", 0.7895, 0.7846, 0.9951], ["S", 0.7896, 0.7856, 0.1122], ["W", 0.29, 0.452, 0.0538], ["S", 0.9568, 0.118, 0.9946], ["S", 0.9563, 0.1186, 0.1118], ["W", 0.457, 0.785, 0.0541], ["S", 0.1244, 0.4524, 0.9948], ["S", 0.1226, 0.4505, 0.1124], ["W", 0.4554, 0.2854, 0.0538], ["S", 0.1224, 0.9514, 0.9947], ["S", 0.1229, 0.9518, 0.1123], ["W", 0.6228, 0.6183, 0.0538], ["S", 0.2893, 0.2856, 0.9952], ["S", 0.2891, 0.2847, 0.1125], ["W", 0.7897, 0.9519, 0.0533], ["S", 0.4565, 0.6187, 0.9952], ["S", 0.4567, 0.6184, 0.1126], ["W", 0.6234, 0.1191, 0.0531], ["S", 0.2886, 0.7821, 0.9965], ["S", 0.2895, 0.7852, 0.1125], ["W", 0.7899, 0.452, 0.0532], ["S", 0.4555, 0.1196, 0.9953], ["S", 0.455, 0.1176, 0.1111], ["W", 0.9564, 0.7854, 0.0537], ["S", 0.6217, 0.4513, 0.9953], ["S", 0.6232, 0.4514, 0.1123], ["W", 0.9576, 0.2856, 0.0528], ["S", 0.6224, 0.9512, 0.9949], ["S", 0.6239, 0.9531, 0.1119], ["N", 0.8442, 0.9475, 0.429], ["Si", 0.9503, 0.0447, 0.7467], ["Si", 0.5477, 0.2754, 0.6762], ["N", 0.5465, 0.604, 0.4365], ["N", 0.1556, 0.8316, 0.5611], ["Si", 0.7672, 0.9195, 0.37], ["N", 0.8488, 0.3527, 0.3771], ["N", 0.1856, 0.6223, 0.5456], ["Si", 0.6972, 0.0487, 0.2918], ["Si", 0.762, 0.3648, 0.7609], ["N", 0.6867, 0.3583, 0.6338], ["Si", 0.6806, 0.1599, 0.8421], ["N", 0.815, 0.7448, 0.8148], ["N", 0.3704, 0.7703, 0.8111], ["N", 0.1915, 0.4818, 0.2665], ["N", 0.929, 0.1796, 0.7227], ["N", 0.3735, 0.7387, 0.2991], ["Si", 0.0926, 0.7717, 0.6426], ["Si", 0.4936, 0.0705, 0.7527], ["N", 0.5531, 0.4303, 0.3574], ["N", 0.6219, 0.2439, 0.8824], ["N", 0.1619, 0.0345, 0.4103], ["N", 0.342, 0.0508, 0.7267], ["Si", 0.7005, 0.298, 0.2481], ["Si", 0.1541, 0.9621, 0.5246], ["Si", 0.6232, 0.0101, 0.5601], ["Si", 0.467, 0.1193, 0.4882], ["N", 0.0871, 0.8744, 0.33], ["Si", 0.5235, 0.7341, 0.4245], ["Si", 0.4663, 0.768, 0.7584], ["N", 0.3873, 0.321, 0.7799], ["Si", 0.1302, 0.2338, 0.5651], ["N", 0.3933, 0.9459, 0.4742], ["N", 0.8344, 0.1865, 0.4565], ["N", 0.1335, 0.7072, 0.4546], ["N", 0.071, 0.3075, 0.3442], ["N", 0.1215, 0.3559, 0.7918], ["Si", 0.4536, 0.4741, 0.3979], ["Si", 0.2133, 0.4757, 0.7425], ["Si", 0.3006, 0.36, 0.6506], ["Si", 0.8737, 0.1846, 0.5847], ["Si", 0.4445, 0.1136, 0.8752], ["Si", 0.0104, 0.9881, 0.4429], ["N", 0.355, 0.706, 0.4524], ["N", 0.5027, 0.0674, 0.8159], ["Si", 0.2883, 0.7878, 0.576], ["N", 0.1185, 0.0708, 0.7332], ["N", 0.8852, 0.4701, 0.716], ["N", 0.8191, 0.8188, 0.3386], ["N", 0.8716, 0.5893, 0.3172], ["Si", 0.9228, 0.6214, 0.2561], ["N", 0.1673, 0.6003, 0.7504], ["Si", 0.4823, 0.2669, 0.385], ["Si", 0.9214, 0.7456, 0.3505], ["N", 0.3265, 0.4217, 0.8721], ["N", 0.015, 0.2789, 0.5399], ["N", 0.9152, 0.779, 0.2471], ["N", 0.7989, 0.0749, 0.3463], ["N", 0.4632, 0.8501, 0.5576], ["Si", 0.2883, 0.8232, 0.4313], ["N", 0.3715, 0.1419, 0.3433], ["N", 0.1079, 0.5705, 0.3517], ["Si", 0.1791, 0.6529, 0.8153], ["N", 0.2729, 0.8176, 0.6399], ["Si", 0.2315, 0.3847, 0.3083], ["N", 0.4135, 0.3319, 0.6884], ["Si", 0.2026, 0.4416, 0.849], ["N", 0.4663, 0.1187, 0.6419], ["N", 0.6812, 0.8835, 0.269], ["N", 0.319, 0.8889, 0.3746], ["Si", 0.8623, 0.6216, 0.8302], ["Si", 0.1837, 0.5964, 0.4807], ["Si", 0.6498, 0.4101, 0.8624], ["N", 0.5736, 0.1409, 0.5396], ["N", 0.6053, 0.8825, 0.464], ["N", 0.0259, 0.6672, 0.8049], ["N", 0.9317, 0.3355, 0.6316], ["Si", 0.7702, 0.7832, 0.2755], ["N", 0.0132, 0.8688, 0.4842], ["N", 0.7782, 0.0253, 0.5389], ["Si", 0.9732, 0.6965, 0.4648], ["N", 0.8247, 0.4664, 0.2256], ["Si", 0.1549, 0.4566, 0.3826], ["N", 0.9777, 0.608, 0.6185], ["N", 0.6256, 0.1743, 0.2017], ["Si", 0.4577, 0.8441, 0.4936], ["Si", 0.6097, 0.1961, 0.6017], ["N", 0.0443, 0.9034, 0.6446], ["Si", 0.48, 0.4759, 0.7414], ["Si", 0.7439, 0.9283, 0.8261], ["N", 0.6095, 0.243, 0.7317], ["N", 0.7751, 0.8077, 0.8566], ["Si", 0.3815, 0.9603, 0.6765], ["N", 0.3865, 0.9455, 0.8937], ["N", 0.0631, 0.7633, 0.7074], ["N", 0.3945, 0.5778, 0.7445], ["N", 0.1089, 0.7071, 0.2565], ["Si", 0.3661, 0.182, 0.2797], ["N", 0.2844, 0.3365, 0.5915], ["N", 0.7029, 0.1099, 0.6113], ["N", 0.5427, 0.0316, 0.3046], ["N", 0.1157, 0.4378, 0.4485], ["Si", 0.0044, 0.268, 0.6697], ["N", 0.3319, 0.1711, 0.8704], ["Si", 0.2314, 0.9872, 0.3623], ["Si", 0.1136, 0.8758, 0.2661], ["N", 0.8076, 0.2594, 0.7997], ["N", 0.9113, 0.6537, 0.4047], ["N", 0.6363, 0.8209, 0.7775], ["Si", 0.7308, 0.7386, 0.758], ["Si", 0.0157, 0.008, 0.6109], ["Si", 0.0153, 0.2736, 0.4753], ["Si", 0.0262, 0.6352, 0.555], ["Si", 0.1916, 0.6303, 0.2908], ["Si", 0.404, 0.3414, 0.8468], ["N", 0.1549, 0.5544, 0.8649], ["N", 0.4752, 0.9187, 0.7218], ["Si", 0.2983, 0.1793, 0.7386], ["Si", 0.5319, 0.7387, 0.2982], ["N", 0.3411, 0.3327, 0.2829], ["N", 0.5533, 0.3108, 0.2672], ["N", 0.7929, 0.557, 0.8886], ["N", 0.6471, 0.5824, 0.7305], ["Si", 0.9446, 0.2344, 0.7846], ["Si", 0.7712, 0.008, 0.4743], ["Si", 0.0279, 0.8958, 0.7088], ["Si", 0.4412, 0.8901, 0.335], ["N", 0.5688, 0.8156, 0.3649], ["Si", 0.5274, 0.442, 0.2943], ["N", 0.7407, 0.4592, 0.8056], ["N", 0.2493, 0.0325, 0.251], ["N", 0.5927, 0.6237, 0.2801], ["Si", 0.9353, 0.535, 0.3652], ["N", 0.988, 0.1427, 0.6236], ["N", 0.0968, 0.0612, 0.558], ["Si", 0.896, 0.2512, 0.3337], ["N", 0.5767, 0.2149, 0.4325], ["Si", 0.0262, 0.6218, 0.7423], ["Si", 0.7452, 0.249, 0.4232], ["Si", 0.4689, 0.9075, 0.8482], ["N", 0.6545, 0.9932, 0.8583], ["N", 0.0901, 0.1683, 0.4652], ["N", 0.3074, 0.1145, 0.4998], ["Si", 0.8692, 0.4455, 0.6493], ["N", 0.8039, 0.2325, 0.2785], ["Si", 0.2494, 0.1786, 0.4508], ["N", 0.9045, 0.0681, 0.806], ["N", 0.3189, 0.484, 0.3643], ["N", 0.1826, 0.3796, 0.6862], ["N", 0.3894, 0.3118, 0.4268], ["N", 0.9065, 0.578, 0.5113], ["N", 0.8687, 0.8761, 0.7244], ["H", 0.8551, 0.4612, 0.1904], ["H", 0.6692, 0.1151, 0.1927], ["H", 0.2398, 0.499, 0.2328], ["H", 0.5201, 0.1115, 0.2053], ["H", 0.8589, 0.8547, 0.8802], ["H", 0.2302, 0.115, 0.8813], ["H", 0.3464, 0.8958, 0.9265], ["H", 0.7894, 0.6135, 0.9176]]}, "definitions": "The barrier for holes is the channel's valence edge less the insulator's, and that for electrons is the insulator's conduction edge less the channel's. By our own rule, the glass's valence edge passes over one filled level for every 20 anions, which in oxides usually puts it 0.2 to 0.7 eV under the highest, and with nitrogen can put it further. Its conduction edge passes over up to as many empty levels that are spread over fewer than ten atoms.", "run_times": ["r²SCAN and HSE06 on the channel in our DFT code, 2 runs (3 to 12 atoms): 22 to 28 s each on 16 vCPUs (AMD EPYC, Intel Xeon).", "melt, quench and vibrations of the glass with PET-MAD, 6 runs (133 atoms): 1,193 to 2,616 s each on 4 vCPUs (AMD EPYC, Intel Xeon).", "r²SCAN relaxation of the glass in our DFT code, 4 runs (133 atoms): 79 to 290 s each on 16 vCPUs (AMD EPYC, Intel Xeon).", "levels of the glass in our DFT code, once with HSE06 and twice with dielectric-dependent PBE0, 4 runs (133 atoms): 159 to 554 s each on 16 vCPUs (AMD EPYC).", "r²SCAN relaxation of the glass in our DFT code, with no result, 2 runs: 426 to 489 s each on 16 vCPUs (AMD EPYC, Intel Xeon).", "melt and quench of the film with PET-MAD, 16 runs (160 atoms): 2,621 to 3,256 s each on 4 vCPUs (AMD EPYC).", "relaxation of the sheet on the film with PET-MAD and D3, 16 runs (196 atoms): 550 to 832 s each on 4 vCPUs (AMD EPYC).", "r²SCAN+rVV10 relaxation of the stack in our DFT code, 16 runs (196 atoms): 64 to 168 s each on 16 vCPUs (AMD EPYC, Intel Xeon)."]}